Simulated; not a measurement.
{"formula": "NpPuTe6", "space_group": "Amm2", "property": "band gap", "method": {"name": "HSE06, without phonons or spin–orbit coupling", "program": "dft", "known_error": "In our tests HSE06 left no gap in two magnets that are measured to have one of about 1 eV or more."}, "notes": ["The calculation keeps the crystal's symmetry, so it could miss a gap that needs orbitals or charges to order, or atoms to pair.", "The remaining notes are on the crystal's structure and ground state.", "A partly filled 5f shell has several states in r²SCAN, and a calculation can end in one that is up to 0.1 eV per atom above the lowest, with another gap and another ranking of the magnetic orders. In our tests, r²SCAN's volumes for metals with moments on uranium, plutonium or americium ran from 6% too small to 15% too large.", "The ground state's moments on neptunium and plutonium are the spins alone, without the orbital moments that spin–orbit coupling brings. The real moments on neptunium and plutonium, and their order, may be quite different, and in many such metals they vanish.", "DFT can miss strong correlation in the 5f bands of neptunium and plutonium, so the real states at the Fermi level may be quite different.", "r²SCAN+rVV10 can give a metal moments that are too large, or that the real one lacks, and can choose the wrong order."], "caution": "The crystal's structure or ground state is in some doubt; see the notes after the results.", "values": {"band_gap_eV": 0.0}, "structure": {"cell": {"a": 4.347, "b": 4.38, "c": 25.748}, "sites": [["Np", "2a", 0, 0, 0], ["Pu", "2b", 0.5, 0, 0.3393], ["Te", "2a", 0, 0, 0.2418], ["Te", "2a", 0, 0, 0.5965], ["Te", "2a", 0, 0, 0.8725], ["Te", "2b", 0.5, 0, 0.0977], ["Te", "2b", 0.5, 0, 0.465], ["Te", "2b", 0.5, 0, 0.7421]], "relaxed_in": "r²SCAN+rVV10", "starting_structure": "a calculated one from the Alexandria database"}, "ground_state": {"method": "r²SCAN+rVV10", "program": "dft", "energy_above_hull_meV_per_atom": 0, "band_gap_eV": 0.0, "band_gap_with_spin_orbit_eV": 0.0, "magnetic_order": "ferromagnetic", "kind_of_order_is_decided_in_this_method": false}, "notes_on_the_results": {"notes": ["Neither spin has a gap at the Fermi level in HSE06.", "The remaining notes are on the crystal's structure and ground state.", "The magnetic order is undecided, since the runs disagree on how the lowest states rank.", "The magnetic order is in doubt, since the runs that ranked the orders may have filled the orbitals differently.", "Spin–orbit coupling takes the ground state's density of states at the Fermi level from 0.29 to 0.22 per eV per atom."]}, "run_times": {"this_property": ["HSE06 single point with band energies, 2 runs (8 atoms, 72 k-points, bands at 9 k-points, spin-polarised): 10 to 11 min each on 16 vCPUs (Intel Xeon).", "PBEsol+U single point, 3 runs (8 atoms, 20 k-points, spin-polarised): 9 to 27 s each on 4 vCPUs (AMD EPYC), summing to 58 s.", "PBEsol+U search for the lowest filling of the orbitals (8 atoms, 20 k-points, spin-polarised, light settings): 81 s on 4 vCPUs (AMD EPYC).", "Together these used 6.0 vCPU-hours."]}}